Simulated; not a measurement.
{"formula": "Bi2Te2S", "space_group": "R-3m", "property": "self-trapping of a carrier as a small polaron", "of": {"carrier": "hole"}, "method": {"name": "r²SCAN+rVV10 supercell at one k-point, searched from several distortions in PBEsol, with the carrier's self-interaction avoided by taking its energy from an orbital of the distorted, neutral cell and its forces from a run with a twentieth of it", "program": "VASP 6.6.1, with our DFT code for the permittivities", "known_error": "In 34 cases in oxides and halides, of which only three were free holes, it agreed with measurement on whether a carrier traps itself."}, "notes": ["A starting distortion around a single atom was calculated for Te, Bi and S.", "The values leave out spin–orbit coupling.", "The remaining notes are on the crystal's structure and ground state.", "The ground state's two gaps alone don't show whether spin–orbit coupling has inverted the bands.", "Without spin–orbit coupling, the gap in r²SCAN+rVV10 of a compound of Pb, Bi or Po can be far wider than the real one, as it is in PbTe and Bi₂Te₃.", "With spin–orbit coupling a gap in r²SCAN+rVV10 is usually too narrow, unless the bands are inverted, so it needn't be nearer the real one than the gap without."], "caution": "The crystal's structure or ground state is in some doubt; see the notes after the results.", "values": {"trapping_energy_eV": 0.0}, "structure": {"cell": {"a": 4.256, "c": 30.538}, "sites": [["Bi", "6c", 0, 0, 0.3901], ["Te", "6c", 0, 0, 0.2185], ["S", "3a", 0, 0, 0]], "relaxed_in": "r²SCAN+rVV10", "starting_structure": "a measured one from the Crystallography Open Database"}, "ground_state": {"method": "r²SCAN+rVV10", "program": "our DFT code", "energy_above_hull_meV_per_atom": 0, "magnetic_order": "none"}, "notes_on_the_results": {"notes": ["The supercell has 50 atoms, and its images lie 11.3 Å apart. In that cell, at one mean-value k-point, away from Γ, VASP relaxed five starting distortions with PBEsol, in which none bound the hole, and then the likeliest of them with r²SCAN+rVV10. In r²SCAN+rVV10, at that k-point, the undistorted cell's highest filled orbital is 59% on Te, 30% on Bi and 11% on S, counting only what lies within spheres about the atoms.", "No self-trapped hole was found. From the likeliest starting structure it spread too far to count as localised in both functionals, even when the forces that it exerts on the atoms were artificially increased. So the trapping energy is given as 0. A large polaron, wider than the cell, isn't ruled out.", "The remaining notes are on the crystal's structure and ground state.", "Learned potentials relaxed some other structures of this formula and put them higher, and DFT didn't calculate them, so one may still be lower."]}, "run_times": {"this_property": ["Our DFT code, r²SCAN single point, 2 runs (5 atoms): 3 s (64 k-points) and 5 s (338 k-points) on 4 vCPUs (AMD EPYC).", "Our DFT code, r²SCAN single point with band energies, 2 runs (5 atoms, 169 k-points): 3 s (bands at 3 k-points) and 6 s (bands at 88 k-points) on 4 vCPUs (AMD EPYC).", "Our DFT code, r²SCAN DFPT Γ-point phonons, permittivity and Born charges with their ground state (5 atoms, 338 k-points, further k-points of its own for the field's response): 2.3 min on 4 vCPUs (Intel Xeon 6975P-C).", "pydefect, finite-size charge corrections: 3 s on 4 vCPUs (Intel Xeon)."]}}